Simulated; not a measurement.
{"formula": "Ga2Br2Cl", "space_group": "P-1", "property": "electric field gradients and quadrupole couplings", "method": {"name": "r²SCAN+rVV10", "program": "dft", "known_error": "In our tests on 74 crystals, 83 quadrupole couplings of various elements lay typically 10% from the measured ones, and within 25% four times in five, though small ones can be far off."}, "notes": ["The gradients are for atoms at rest. Vzz is the tensor's principal value of largest size. A coupling is the size of eQVzz/h, for the isotope's tabulated quadrupole moment Q (Stone, IAEA, INDC(NDS)-0833, 2021). A site's number counts its element's sites in the structure's order.", "The remaining notes are on the crystal's structure and ground state.", "The gap of a halide in r²SCAN+rVV10 is typically 25 to 35% too narrow, by our tests."], "caution": "Some of these results are doubtful; see the notes after them.", "values": {"sites": {"Ga1": {"Vzz_1e21_V_per_m2": -11.9, "asymmetry": 0.28, "isotope": "69Ga", "quadrupole_coupling_size_MHz": 49.3, "highest_NQR_line_MHz": 25.0}, "Ga2": {"Vzz_1e21_V_per_m2": -12.2, "asymmetry": 0.96, "isotope": "69Ga", "quadrupole_coupling_size_MHz": 50.4, "highest_NQR_line_MHz": 28.8}, "Br1": {"Vzz_1e21_V_per_m2": -26.7, "asymmetry": 0.52, "isotope": "79Br", "quadrupole_coupling_size_MHz": 199, "highest_NQR_line_MHz": 104}, "Br2": {"Vzz_1e21_V_per_m2": 34.7, "asymmetry": 0.25, "isotope": "79Br", "quadrupole_coupling_size_MHz": 259, "highest_NQR_line_MHz": 131}, "Cl": {"Vzz_1e21_V_per_m2": -14.2, "asymmetry": 0.96, "Vzz_axis": "at 89° to its shortest bond (to Ga)", "isotope": "35Cl", "quadrupole_coupling_size_MHz": 28.1, "highest_NQR_line_MHz": 16.1}}}, "structure": {"cell": {"a": 5.979, "b": 7.539, "c": 7.093, "alpha": 69.32, "beta": 68.42, "gamma": 79.12}, "sites": [["Ga", "2i", 0.0454, 0.2589, 0.5055], ["Ga", "2i", 0.1162, 0.007, 0.814], ["Br", "2i", 0.3048, 0.5274, 0.3214], ["Br", "2i", 0.5402, -0.0238, 0.751], ["Cl", "2i", 0.0823, 0.7112, 0.7776]], "relaxed_in": "r²SCAN+rVV10", "starting_structure": "a calculated one from the Alexandria database"}, "ground_state": {"method": "r²SCAN+rVV10", "program": "dft", "energy_above_hull_meV_per_atom": 18, "magnetic_order": "none"}, "notes_on_the_results": {"notes": ["By Löwdin's projections, Cl's p orbital along the axis of Vzz holds 1.93 electrons, and the two across it 1.69 each on average. These counts move charge from anions to cations, so they compare only between sites with like neighbours, and to about 0.03 electron. In our tests such counts followed large changes of a gradient, but not always those of about 10%.", "Where the asymmetry is near 1, Vzz's sign and axis say little.", "The remaining notes are on the crystal's structure and ground state.", "The crystal's relaxation moved far from the starting structure."]}, "run_times": {"this_property": ["r²SCAN+rVV10 single point with electric field gradients (10 atoms, 175 k-points): 11 s on 16 vCPUs (Intel Xeon).", "r²SCAN+rVV10 single point (10 atoms, 175 k-points): 19 s on 16 vCPUs (Intel Xeon).", "Together these used 8.0 vCPU-minutes."]}}